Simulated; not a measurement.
{"formula": "CsAuCl3", "space_group": "I4/mmm", "property": "relaxed structure and ground state", "method": {"name": "BEEF-vdW", "program": "VASP 6.6.1", "in_general": "The crystal is relaxed with density functional theory in VASP, a plane-wave PAW code, using BEEF-vdW, a nonlocal van der Waals functional that was trained on molecules, solids and surfaces, with spin. DFT starts from a learned potential's guess (PET-MAD or PET-OMat) where that lies near the starting structure, and from the starting structure too where the guess goes far. A few collinear magnetic orders are tried wherever a moment survives, and the relaxation keeps the starting symmetry unless such an order lowers it. All this is at 0 K, for perfectly ordered crystals, without zero-point energy, spin–orbit coupling or a Hubbard U. VASP gives the energies, forces and stresses, and our own optimiser moves the atoms and the cell, with the stress corrected for the finite cutoff."}, "structure": {"cell": {"a": 7.75, "c": 11.387}, "sites": [["Cs", "4d", 0, 0.5, 0.25], ["Au", "2a", 0, 0, 0], ["Au", "2b", 0, 0, 0.5], ["Cl", "4e", 0, 0, 0.2048], ["Cl", "8h", 0.284, 0.284, 0]], "relaxed_in": "BEEF-vdW", "starting_structure": "a measured one from the Crystallography Open Database", "before_relaxation": {"space_group": "I4/mmm", "cell": {"a": 7.49, "c": 10.87}, "sites": [["Cs", "4d", 0, 0.5, 0.25], ["Au", "2a", 0, 0, 0], ["Au", "2b", 0, 0, 0.5], ["Cl", "4e", 0, 0, 0.212], ["Cl", "8h", 0.272, 0.272, 0]]}}, "values": {"volume_Å3_per_atom": 34.2, "density_g_per_cm3": 4.24, "formation_energy_eV_per_atom": -1.209, "band_gap_eV": 0.91, "least_direct_gap_eV": 0.93, "magnetic_order": "none"}, "measured": ["Measured at an unlisted temperature: a = 7.490 Å and c = 10.870 Å (Elliott and Pauling, Journal of the American Chemical Society, 1938; COD 1010201). Cells that old were often given in kX units, and so may be 0.2% too short. The relaxed volume is 12.2% larger. In the measured cell, the relaxed fractional coordinates put every atom within 0.13 Å of its measured place."], "notes_on_the_results": {"notes": ["Relaxed CsAuCl₃: space group I4/mmm, 10 atoms in the primitive cell, 34.20 Å³ per atom, 4.24 g/cm³", "Neighbours: Cs has 12 Cl (4 at 3.91 and 8 at 3.97 Å) [distorted CsCl₁₂ cuboctahedron]. Au1 has 6 Cl (2 at 2.33 and 4 at 3.11 Å, the nearest two 180° apart). Au2 has 4 Cl at 2.37 Å [AuCl₄ square]. Cl1 has 1 Au at 2.33 Å and 4 Cs at 3.91 Å. Cl2 has 2 Au at 2.37 and 3.11 Å (180° apart) and 4 Cs at 3.97 Å.", "Formation energy: −1.209 eV per atom, from bcc Cs (space group Im-3m), fcc Au (space group Fm-3m) and Cl₂ molecules.", "Magnetism: no moments survive from a start with parallel spins.", "Band gap (BEEF-vdW): 0.91 eV, indirect, from a point near k = (0.41, 0, 0.01) to the zone-boundary point k = (0.5, 0, 0.5). At their nearest, the two edges' k-points lie 0.28 Å⁻¹ apart. The least direct gap is 0.93 eV, at a point near k = (0.47, 0, 0). Here k is in the reciprocal axes of the conventional cell."]}, "run_times": {"this_calculation": ["VASP, BEEF-vdW single point (10 atoms, 16 k-points, spin-polarised, light settings): 59 s on 16 vCPUs (AMD EPYC).", "The learned potential PET-OMat, finite-difference Hessian to precondition DFT's relaxation, 3 runs (10 atoms): 10 to 12 s each on 4 vCPUs (Intel Xeon), summing to 33 s.", "VASP, BEEF-vdW relaxation, 3 runs (10 atoms): from 2.3 min (3×3×3 k-mesh, 3 steps) to 4.8 min (3×3×3 k-mesh, 4 steps) on 16 vCPUs, summing to 9.6 min.", "VASP, BEEF-vdW single point with band energies (10 atoms, 75 k-points, bands at 111 k-points): 5.2 min on 16 vCPUs (AMD EPYC).", "Together these used 4.3 vCPU-hours."]}}